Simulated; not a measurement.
{"material": "A free film of anatase (I4₁/amd) TiO2 with (001) faces, 6 layers of cations thick, in a 2×2 cell, at its crystal's own lattice, with 3 × (H2O taken up) on each face of the cell", "series": ["A free film of anatase (I4₁/amd) TiO2 with (001) faces, 6 layers of cations thick, in a 2×2 cell, at its crystal's own lattice, with n × (H2O taken up) on each face of the cell. What changes is the number n.", "A free film of anatase (I4₁/amd) TiO2 with (001) faces, 6 layers of cations thick, in a 2×2 cell, at its crystal's own lattice, with both faces ended alike. What changes is the ending."], "method": "Plane-wave PAW DFT in VASP 6.6.1, with static nuclei and a 600 eV cutoff, on a neutral periodic film of Ti24O54H12 with 14 Å of vacuum and a dipole correction. It was cut from the crystal's r²SCAN+rVV10 structure (indexed on a cell of 3.775, 3.775 and 9.530 Å at 90.0°, 90.0° and 90.0°), with a face of 7.549 × 7.549 Å at 90.0°. Energies are on a 1×2 k-mesh that is shifted off Γ. Levels are on a 2×2 one with Γ, which can miss a band's edge, and so are HSE06's energies, as differences from r²SCAN+rVV10's. One-shot HSE06 is HSE06's energy and levels on r²SCAN+rVV10's orbitals, without self-consistency. There is no vibrational energy, substrate or electrode. The learned potential PET-MAD, with an electrostatic term of ours, relaxed 719 arrangements of a face on 1 cut of the crystal, with the inside held, and then 48 whole films. With its steps, r²SCAN+rVV10 relaxed 3 structures, and this is the lowest that keeps the phase. The others ended +0.02 and +0.04 eV from it. No larger cell was searched, and no other phase unless the film fell into it. Its cations were cut only as they can be in the face's smallest cell. Every atom was free, with no symmetry. The other functionals' values are single points on that structure and on its crystal's. By our own marks, a film keeps its phase if at most a twentieth of its middle layers' bonds break, as few are new, and as vectors they lie within 0.35 Å of the crystal's on average. A bond that moves by over 1.2 Å counts as broken.", "known_errors": ["r²SCAN+rVV10's adsorption energies of water, with no vibrations, against 10 heats measured on oxides' powders: 39% off on average (our mark is 25%), and 10 are too large in size; the changes between them are 59% off (mark 50%), and 26 of 33 go the right way. This missed our marks.", "r²SCAN+rVV10's adsorption energies of water and ammonia, with no vibrations, against 6 from thermal desorption off single faces of TiO2 and MgO: 24% off on average (our mark is 25%), and 5 are too large in size; the changes between them are 40% off (mark 50%), and 6 of 6 go the right way. This met our marks.", "r²SCAN+rVV10's surface energies with water, against 7 measured on powders: 62% off on average (our mark is 25%), and 0 are too large in size; the changes between them are 92% off (mark 50%), and 13 of 17 go the right way. This missed our marks.", "The crystals' ionisation energies in HSE06, one-shot or self-consistent, against 9 from photoemission on oxides and GaN: 7% off on average (our mark is 10%), and 3 are too large in size; the changes between them are 71% off (mark 50%), and 24 of 27 go the right way. This missed our marks.", "A search with twice the effort, from another seed, found a lower form, by over 0.02 J/m², in 3 of 34 films with an ending or moved ions that keep their phase. The largest gain was 0.09 J/m², or 8% of their mean surface energy.", "The records give the forms so found, but a film with no such start may have missed as much.", "With hydrogen on the faces, the levels depend on which of several nearly tied arrangements is lowest. In 33 of our first 94 watered films with several forms, those within 0.1 eV of each other differed by over 0.5 eV in the vacuum's step, and by up to 1.9 eV, or 30% of an ionisation energy.", "In PBEsol, Quantum ESPRESSO's energies for each area differ from VASP's by 1.1% on average, in 82 of our bare films.", "On average over the 83 of our bare TiO2 films that had both, one-shot HSE06 differs from self-consistent HSE06 by 1.2% in the energy for each area, -0.04 eV (-0.4%) in the ionisation energy and +0.40 eV (+10.1%) in the gap.", "All these functionals put the anatase, brookite and α-PbO₂-type crystals under rutile, but calorimetry has the first two 27 and 7 meV per cation over it (Ranade et al., 2002), so comparisons of TiO2's phases are biased against rutile."], "thickness_at_the_crystal's_density_nm": 1.43, "r²SCAN+rVV10_phase": "Of the 72 bonds that its middle has as cut, it has broken 0, and it has made 0 new. As vectors they lie 0.04 Å from the crystal's. The coordination there is 6.0. So it keeps its phase.", "energies": {"about": "The film's energy over that of its crystal and the gases, for the area of its two faces, so it's their mean. The cell takes up 6 H2O, as free molecules at 0 K.", "surface_energy_J_per_m2": {"r²SCAN+rVV10": 0.234, "r²SCAN": 0.166, "PBEsol": 0.114, "LDA": 0.016, "one-shot HSE06": 0.216, "spread_as_percent_of_the_main_value": 93}, "the_compound's_usual_phase": "rutile (P4₂/mnm)", "the_film's_energy_over_that_phase's_crystal_and_the_gases_meV_per_cation": {"r²SCAN+rVV10": 65.0, "r²SCAN": 6.8, "PBEsol": -29.7, "LDA": -31.1, "one-shot HSE06": -26.5}, "its_own_crystal's_part_of_that_meV_per_cation": {"r²SCAN+rVV10": -4.3, "r²SCAN": -42.5, "PBEsol": -63.4, "LDA": -35.8, "one-shot HSE06": -90.5}, "coverage": "5.26 × (H2O taken up) per nm²", "energy_of_the_change_from_the_bare_film_eV": {"for": "each (H2O taken up)", "r²SCAN+rVV10": -1.334, "r²SCAN": -1.199, "PBEsol": -1.169, "LDA": -1.556, "one-shot HSE06": -1.03, "methods_agree_on_the_sign": "yes"}}, "r²SCAN+rVV10_stress": {"about": "The film's stress beyond its crystal's, as the mean of its two faces. It's positive where a face would shrink, and x is along the cell's first axis.", "surface_stress_N_per_m": {"xx": 0.83, "yy": 1.26, "xy": 0.0}}, "levels_eV": {"the_top's_vacuum_over_the_bottom's": {"r²SCAN+rVV10": 0.0, "r²SCAN": 0.0, "PBEsol": 0.0, "LDA": 0.0}, "about_the_edges": "Against the vacuum beside each face. The film's own edges are its last filled and first empty levels, wherever in the film they lie. The crystal's edges are those of the bulk, placed by the mean potential at the middle layers' cations, so they leave out surface states and confinement.", "the_film's_own_edges": {"r²SCAN+rVV10": {"top": {"ionisation_energy": 7.07, "electron_affinity": 4.53}, "bottom": {"ionisation_energy": 7.07, "electron_affinity": 4.53}, "gap": 2.54}, "one-shot HSE06": {"top": {"ionisation_energy": 7.79, "electron_affinity": 3.7}, "bottom": {"ionisation_energy": 7.79, "electron_affinity": 3.71}, "gap": 4.09}}, "the_crystal's_edges": {"r²SCAN+rVV10": {"top": {"ionisation_energy": 7.13, "electron_affinity": 4.58}, "bottom": {"ionisation_energy": 7.13, "electron_affinity": 4.59}, "gap": 2.55}, "one-shot HSE06": {"top": {"ionisation_energy": 7.82, "electron_affinity": 3.77}, "bottom": {"ionisation_energy": 7.83, "electron_affinity": 3.77}, "gap": 4.06}}, "change_in_the_crystal's_ionisation_energy_from_the_bare_film_as_the_faces'_mean": {"r²SCAN+rVV10": -0.09, "one-shot HSE06": -0.09, "methods_agree_on_the_sign": "yes"}}, "r²SCAN+rVV10_structure": {"about": "Coordinations are Hoppe's effective ones, with their weighted bond lengths. An anion's charge is Bader's, with its hydrogens'. A face's anions are those down to 1.2 Å under its outer layer of cations.", "space_group_within_0.05_A": "P2", "its_cut_leaves_two_like_faces": true, "the_crystal": {"coordination": 6.0, "bond_A": 1.945, "bader_charge_e": 2.36, "anions": ["16 O on 3 cations at 1.95 Å, -1.18 e"]}, "layers_of_cations_from_the_top": {"coordination": [5.2, 5.9, 6.0, 6.0, 5.9, 5.2], "bond_A": [1.926, 1.944, 1.945, 1.945, 1.944, 1.926], "bader_charge_e": [2.34, 2.36, 2.36, 2.36, 2.36, 2.34]}, "spacings_between_them_A": [2.385, 2.379, 2.385, 2.38, 2.385], "their_changes_from_the_crystal's_percent": [0.1, -0.1, 0.1, -0.1, 0.1], "each_face's_anions_and_any_foreign_ones_inside": {"top": ["2 O on 2 cations at 1.84 Å, -1.12 e", "4 O on 3 cations at 1.97 Å, -1.20 e", "2 OH on 1 cation at 1.88 Å, -0.58 e", "2 OH on 2 cations at 2.08 Å, -0.64 e", "1 OH2 on 1 cation at 2.15 Å, +0.05 e"], "bottom": ["2 O on 2 cations at 1.84 Å, -1.12 e", "4 O on 3 cations at 1.97 Å, -1.20 e", "2 OH on 1 cation at 1.88 Å, -0.58 e", "2 OH on 2 cations at 2.08 Å, -0.64 e", "1 OH2 on 1 cation at 2.15 Å, +0.05 e"]}, "cell_A": [[7.549, 0.0, 0.0], [0.0, 7.549, 0.0], [0.0, 0.0, 31.0]], "fractional_positions": {"H": "0.1977 0.9494 0.7738; 0.7933 0.6124 0.7662; 0.0351 0.4478 0.7594; 0.1824 0.2989 0.7579; 0.9233 0.7621 0.7088; 0.4424 0.2456 0.6959; 0.8071 0.2457 0.3040; 0.3260 0.7622 0.2912; 0.0663 0.2993 0.2421; 0.2138 0.4479 0.2406; 0.4552 0.6124 0.2338; 0.0509 0.9490 0.2262", "O": "0.8048 0.4922 0.7561; 0.1637 0.4271 0.7550; 0.2225 0.0448 0.7541; 0.2234 0.7433 0.7062; 0.7951 0.7674 0.7059; 0.7185 0.2367 0.7028; 0.3143 0.2485 0.6929; 0.5063 0.5269 0.6823; 0.5012 0.9636 0.6789; 0.9991 0.4745 0.6787; 0.0045 0.0210 0.6779; 0.2511 0.5161 0.6298; 0.7496 0.4950 0.6291; 0.2509 0.9869 0.6266; 0.7500 0.0106 0.6257; 0.4936 0.2520 0.6033; 0.9926 0.7514 0.6026; 0.0098 0.2527 0.6017; 0.5100 0.7504 0.6017; 0.5004 0.5010 0.5522; 0.9975 0.5020 0.5513; 0.4962 0.0014 0.5513; 0.0018 0.0018 0.5507; 0.2496 0.7490 0.5256; 0.7490 0.2512 0.5255; 0.2500 0.2543 0.5255; 0.7494 0.7516 0.5254; 0.4997 0.7519 0.4746; 0.9990 0.2545 0.4745; 0.5001 0.2512 0.4745; 0.9995 0.7489 0.4744; 0.2471 0.0018 0.4493; 0.7530 0.0014 0.4487; 0.2518 0.5020 0.4487; 0.7484 0.5010 0.4478; 0.7392 0.7504 0.3983; 0.2394 0.2527 0.3983; 0.2567 0.7515 0.3974; 0.7557 0.2521 0.3967; 0.4993 0.0107 0.3743; 0.9984 0.9869 0.3734; 0.4995 0.4950 0.3708; 0.9982 0.5161 0.3703; 0.2449 0.0210 0.3220; 0.2501 0.4744 0.3213; 0.7480 0.9636 0.3211; 0.7429 0.5269 0.3177; 0.9351 0.2486 0.3071; 0.5308 0.2368 0.2972; 0.4543 0.7673 0.2941; 0.0258 0.7433 0.2938; 0.0264 0.0446 0.2459; 0.0851 0.4275 0.2450; 0.4436 0.4922 0.2439", "Ti": "0.7488 0.4744 0.6968; 0.2453 0.9820 0.6959; 0.2468 0.5069 0.6916; 0.7452 0.0063 0.6844; 0.5051 0.5052 0.6168; 0.9961 0.5017 0.6159; 0.0108 0.0043 0.6141; 0.4904 0.9995 0.6140; 0.4995 0.2532 0.5389; 0.9990 0.7504 0.5385; 0.4997 0.7491 0.5383; 0.9992 0.2535 0.5381; 0.2498 0.2535 0.4619; 0.7493 0.7492 0.4617; 0.2500 0.7505 0.4615; 0.7495 0.2533 0.4611; 0.7589 0.9996 0.3860; 0.2385 0.0043 0.3859; 0.2532 0.5016 0.3841; 0.7440 0.5052 0.3832; 0.5041 0.0064 0.3156; 0.0026 0.5070 0.3084; 0.0039 0.9821 0.3041; 0.5004 0.4744 0.3032"}}, "run_times": ["a crystal's r²SCAN+rVV10 relaxation in VASP, with steps from PET-MAD, 2 runs (6 atoms): 218 to 370 s each on 8 vCPUs (AMD EPYC, Intel Xeon).", "a search of the faces with the learned potential PET-MAD, 5 runs (18 to 90 atoms): 114 to 1,372 s each on 16 vCPUs (AMD EPYC, Intel Xeon).", "a film's r²SCAN+rVV10 relaxation in VASP, with steps from PET-MAD (18 atoms): 314 s on 8 vCPUs (AMD EPYC).", "a film's r²SCAN+rVV10 relaxation in VASP, with steps from PET-MAD, 3 runs (90 atoms): 1,123 to 1,397 s each on 32 vCPUs (AMD EPYC, Intel Xeon).", "relaxations with the learned potential PET-MAD (90 atoms): 38 s on 8 vCPUs (Intel Xeon).", "a film's single points in VASP, in r²SCAN+rVV10, r²SCAN, PBEsol and the LDA, with Bader's charges by critic2 (90 atoms): 2,237 s on 32 vCPUs (AMD EPYC).", "a film's one-shot HSE06 single point in VASP, after one in r²SCAN+rVV10 (90 atoms): 1,873 s on 32 vCPUs (AMD EPYC).", "a crystal's single points in VASP, in r²SCAN+rVV10, r²SCAN, PBEsol and the LDA, with Bader's charges by critic2, 4 runs (6 to 24 atoms): 78 to 479 s each on 8 vCPUs (AMD EPYC).", "a crystal's one-shot HSE06 single point in VASP, after one in r²SCAN+rVV10 (24 atoms): 343 s on 16 vCPUs (AMD EPYC).", "a crystal's one-shot HSE06 single point in VASP, after one in r²SCAN+rVV10, 3 runs (6 atoms): 133 to 351 s each on 8 vCPUs (AMD EPYC).", "a film's single points in VASP, in r²SCAN+rVV10, r²SCAN, PBEsol and the LDA, with Bader's charges by critic2 (18 atoms): 399 s on 8 vCPUs (AMD EPYC).", "a film's one-shot HSE06 single point in VASP, after one in r²SCAN+rVV10 (18 atoms): 326 s on 16 vCPUs (AMD EPYC).", "a film's HSE06 single point in VASP, after one in r²SCAN+rVV10 (18 atoms): 4,119 s on 32 vCPUs (AMD EPYC).", "a crystal's HSE06 single point in VASP, after one in r²SCAN+rVV10 (6 atoms): 1,873 s on 16 vCPUs (AMD EPYC).", "a molecule's r²SCAN+rVV10 relaxation in VASP, and its single points in the other functionals (3 atoms): 457 s on 16 vCPUs (AMD EPYC)."]}